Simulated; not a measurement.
{"formula": "C9H10N4S2", "space_group": "P-1", "property": "point defect", "of": {"defect": "N vacancy", "site": ["N", "2i", 0.3879, 0.2851, 0.8668]}, "method": {"name": "r²SCAN+rVV10 supercell at one k-point, searched from several starting structures in PBEsol, corrected for its size, and set against HSE06's band edges", "program": "VASP 6.6.1, with our DFT code for the band edges and the permittivity, and pydefect 0.10.1 for the correction", "known_error": "Seven anion vacancies' levels were 0.6 eV from measured ones on average; formation energies were 0.5 eV off for Schottky and Frenkel pairs, nearly all in halides, and a like calculation of neutral oxygen vacancies was 0.8 eV off."}, "notes": ["The remaining notes are on the crystal's structure and ground state.", "In a crystal of molecules, the gap in r²SCAN+rVV10 was typically 35 to 45% narrower than by G₀W₀ in our tests."], "caution": "Some of these results are doubtful; see the notes after them.", "structure": {"cell": {"a": 6.81, "b": 9.19, "c": 9.471, "alpha": 68.49, "beta": 72.32, "gamma": 73.67}, "sites": [["C", "2i", 0.0264, 0.176, 0.4811], ["C", "2i", 0.0875, 0.7186, 0.4414], ["C", "2i", 0.1881, 0.3624, 0.0768], ["C", "2i", 0.205, 0.0777, 0.0789], ["C", "2i", 0.2578, 0.2393, 0.0133], ["C", "2i", 0.2644, 0.1551, 0.607], ["C", "2i", 0.2729, 0.6456, 0.9447], ["C", "2i", 0.3871, 0.7151, 0.8038], ["C", "2i", 0.3945, 0.4344, 0.8433], ["H", "2i", 0.0308, 0.856, 0.5962], ["H", "2i", 0.0883, 0.3717, 0.1871], ["H", "2i", 0.0948, 0.063, 0.1918], ["H", "2i", 0.1328, 0.0578, 0.0004], ["H", "2i", 0.1859, 0.6993, 0.035], ["H", "2i", 0.2437, 0.6504, 0.4458], ["H", "2i", 0.3441, -0.0162, 0.0932], ["H", "2i", 0.4147, 0.8356, 0.7585], ["H", "2i", 0.4626, 0.1632, 0.7251], ["H", "2i", 0.4306, 0.958, 0.4016], ["N", "2i", 0.2241, 0.1044, 0.5072], ["N", "2i", 0.2768, 0.4875, 0.9667], ["N", "2i", 0.3879, 0.2851, 0.8668], ["N", "2i", 0.4437, 0.1064, 0.6566], ["S", "2i", 0.0573, 0.2968, 0.6726], ["S", "2i", 0.5057, 0.5845, 0.6939]], "relaxed_in": "r²SCAN+rVV10", "starting_structure": "a measured one from the Crystallography Open Database"}, "values": {"host_band_gap_eV": 4.21, "stable_charges": [1, 0, -1], "transition_levels": [{"charges": "+1/0", "above_valence_band_eV": 0.84, "below_conduction_band_eV": 3.36}, {"charges": "0/-1", "above_valence_band_eV": 1.32, "below_conduction_band_eV": 2.88}], "formation_energy_with_fermi_level_at_valence_band_top_eV": {"+1": 2.82, "0": 3.67, "-1": 4.99, "-2": 9.68}, "formation_energy_with_fermi_level_in_mid_gap_eV": 2.89, "growth_for_these_energies": {"chemical_potentials_from_elements_at_0_K_eV": {"N": -0.09}, "in_equilibrium_with": ["the phases into which the crystal would decompose, in its place", "elemental C", "solid C₃H₆N₆", "solid (NH₄)₂S₅ from the Materials Project", "solid (NH₄)₂S from OQMD"]}, "unpaired_electrons": {"+1": 0, "0": 1, "-1": 0}, "capture_of_a_carrier": {"charge_before": 0, "captures": "electron", "zero_phonon_line_eV": 2.88, "relaxation_energy_eV": 2.31, "mean_phonon_energy_meV": null, "huang_rhys_factor": null, "classical_barrier_to_nonradiative_capture_eV": null, "emission_peak_if_radiative_eV": null, "emission_width_at_300_K_eV": null}}, "ground_state": {"method": "r²SCAN+rVV10", "program": "our DFT code", "energy_above_hull_meV_per_atom": 216, "magnetic_order": "none"}, "notes_on_the_results": {"notes": ["Charges from +3 to −3 were calculated, in a supercell of 100 atoms whose images lie 9.8 Å apart. There, at one mean-value k-point, away from Γ, VASP relaxed 22 defect structures with PBEsol, and then, with r²SCAN+rVV10, the best at each charge that the defect held. A relaxation stops, often at its first step in the second functional, once it is predicted to gain under 4 meV more in the first or 8 meV in the second, and that gain is counted. One that runs out of steps may have up to 50 meV left. The size correction (after Kumagai and Oba) uses a static permittivity of 3.4 to 3.9 by axis. Of two sites it is on the one that is lowest at a charge of +1, by 0.16 eV in PBEsol. Its other charges were started only there, and on another site its levels may differ. Of the four sites that N has, only three were calculated.", "Aligned by the mean electrostatic potential, HSE06's valence-band top lies 0.42 eV below r²SCAN+rVV10's, and its conduction-band bottom 0.42 eV above r²SCAN+rVV10's, whose gap is 3.37 eV with the supercell's settings. Unless it is said below, a deep level stays put while those edges move, so its depth changes by that edge's shift.", "At a charge of +1, its 2 nearest C (at first 1.32 to 1.39 Å away) move about 0.45 Å outwards. At a charge of 0, with one unpaired electron and 72% of the atoms' spin on two C, its 2 nearest C (at first 1.32 to 1.39 Å away) move about 0.2 Å outwards. At a charge of −1, one H atom nearby moves 1.4 Å towards the site, and then has 1 C at 1.09 Å, while 2 other H atoms move 0.9 to 1.0 Å.", "By these energies the crystal can't form from H₂ and N₂ at 1000 K and 1 bar (−0.71 eV for H and −1.03 eV for N), so, of the growths that its competing phases allow, the one that needs the least of those gases is taken, whether or not it is the best. These energies put the crystal 216 meV per atom above its competing phases of other formulas, so it is taken as level with them, which narrows the chemical potentials' range or fixes them.", "At a charge of 0 the defect can capture an electron from the conduction-band bottom, which frees 2.88 eV. The atoms then rearrange, by 13.7 amu^½ Å in mass-weighted distance, and give 2.31 eV to phonons, so the emission peaks at 0.57 eV. Of that relaxation, 0.15 eV is the correction for the cell's size, mostly for the ions' polarisation beyond it. The motion and its forces are only those within the cell. An atom moves by 1.5 Å or more, so that distance is too long if a like site lies nearer. By the forces that set off that motion, the phonons' mean energy is 36 meV, and so the Huang–Rhys factor is 65. That makes the band 0.67 eV wide at half its height in the cold, and 0.87 eV at 300 K. The two states' parabolas cross 0.04 eV up, which is the classical barrier to capture without light. Any error in HSE06's gap passes into these energies. One pair of parabolas doesn't describe so long a move, so the phonons' energy, the Huang–Rhys factor and the barrier can't be trusted. By these energies so much of what the capture frees goes to phonons that it would hardly give light, so its peak and width are only for information. The electron is taken from its band's edge, though by this method it first traps itself in this crystal, by 0.57 eV, which would lower the zero-phonon line by as much. In our tests in GaN, this method's emission peaks were 0.15 to 0.9 eV too low.", "It didn't settle on every site, so a lower one may have been missed.", "With the Fermi level at the valence-band top, the formation energy is 16.11 eV at a charge of −3. By these runs that charge is never stable, and in a larger cell the defect may not keep it.", "No growth is in equilibrium with so unstable a crystal. Its own atoms' chemical potentials are on average 0.22 eV higher than those that are used, and one element's may be many times that, which would shift the formation energies, but not the levels.", "The size correction reaches 1.9 eV, so the energy at a charge of −2 is less sure. Only the nearest neighbours are listed, so longer bonds may be left out. HSE06 often makes so wide a gap too narrow, by a few tenths of an eV or, in the widest, by over 2 eV, so levels may lie further from one edge or both than is given, and one just inside the true gap may be missed. The edges' error also passes into the formation energies of charged states, and of those with a shallow or localised carrier."]}, "run_times": {"this_property": ["Our DFT code, r²SCAN single point, 2 runs (50 atoms): 9 s (24 k-points) and 13 s (80 k-points) on 16 vCPUs (AMD EPYC).", "Our DFT code, r²SCAN single point with band energies, 4 runs (50 atoms): from 9 s (45 k-points, bands at 4 k-points) to 25 s (24 k-points, bands at 93 k-points) on 16 vCPUs (AMD EPYC), summing to 61 s.", "Our DFT code, HSE06 single point with band energies (50 atoms, 12 k-points, bands at 3 k-points): 2.4 min on 16 vCPUs (AMD EPYC).", "Our DFT code, r²SCAN DFPT Γ-point phonons, permittivity and Born charges with their ground state (50 atoms, 24 k-points, further k-points of its own for the field's response): 99 s on 16 vCPUs (AMD EPYC).", "pydefect, finite-size charge corrections, 28 runs: 2 to 4 s each on 4 vCPUs, summing to 64 s.", "Its runs, timed or not, include those on the perfect crystal, and any on an element, but not those behind its hull of competing phases."]}}